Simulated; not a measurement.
{"formula": "MnF2", "space_group": "Pa-3", "property": "magnetic ground state among collinear orders", "method": {"name": "r²SCAN+U (U = 1.7 eV on Mn)", "program": "dft", "known_error": "On oxides and halides with a U in our tests, it told rightly whether a magnet has a net moment or is an antiferromagnet in 158 of 184, missed measured ordered moments by 0.3 μB on average, and gave an order to 10 of 11 that really have none. Its competing phases and elements may have used any of our builds. Put on one zero, their energies agreed within 0.13 meV per atom in nine of ten, but about one magnetic run in fifty ended in another state."}, "notes": ["The moments are spins alone, and a site's is that within a sphere whose radius is about 0.4 of its atom's shortest bond.", "In our tests on five chlorides and bromides, the gap in r²SCAN with a U was up to 1.5 eV too narrow. We have tested no fluoride, whose gap may be several eV too narrow."], "caution": "Some of these results are doubtful; see the notes after them.", "values": {"magnetic_order": "antiferromagnetic", "kind_of_order_is_decided_in_this_method": true, "net_moment_μB_per_formula_unit": 0.0, "site_moments_μB": {"Mn": [4.3, -4.3]}, "list_of_orders": [{"order": "the ground state's order (spins opposed in 2/3 of the Mn–Mn pairs at 3.71 Å and none at 5.24 Å)", "energy_meV_per_magnetic_atom": -13.9}, {"order": "spins opposed in 2/3 of the Mn–Mn pairs at 3.71 Å and 1/3 at 5.24 Å", "energy_meV_per_magnetic_atom": -13.8}, {"order": "spins opposed in half of the Mn–Mn pairs at 3.71 Å and none at 5.24 Å", "energy_meV_per_magnetic_atom": -10.4}, {"order": "spins opposed in half of the Mn–Mn pairs at 3.71 Å and 2/3 at 5.24 Å", "energy_meV_per_magnetic_atom": -10.4}, {"order": "parallel spins", "energy_meV_per_magnetic_atom": 0}]}, "structure": {"cell": {"a": 5.245}, "sites": [["Mn", "4a", 0, 0, 0], ["F", "8c", 0.3363, 0.3363, 0.3363]], "relaxed_in": "r²SCAN+U (U = 1.7 eV on Mn)", "starting_structure": "a calculated one from the Alexandria database"}, "ground_state": {"method": "r²SCAN+U", "program": "dft", "energy_above_hull_meV_per_atom": 8}, "notes_on_the_results": {"notes": ["By their coarse meshes of k-points, the list's energies can be several meV off.", "The crystal lies 8 meV per atom above another structure of this formula, a measured one (COD 9007535) in space group P4_2/mnm.", "Spins are opposed in 2/3 of the Mn–Mn pairs at 3.71 Å and in none at 5.24 Å. The spins form alternating (100) layers, 2.6 Å apart.", "This is the lowest state found from seven collinear starts. The list's distances and energies, per Mn, are from rougher runs with fewer k-points, on the structure relaxed from parallel spins. With the full k-points, and relaxed only where that promised a gain, this state lies 13.9 meV per Mn below parallel spins. Relaxing this order promised next to no gain, so its structure is the one to which the parallel start relaxed. The list leaves out further states, from −10.3 up."]}}